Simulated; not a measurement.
{"material": "P6₃/mmc Co(10-10) on P4/nmm PaAs₂(001)", "family": "joints between two conductors", "design": {"substrate": "PaAs2", "film": "Co", "fit": 1}, "method": "One abrupt interface between two stoichiometric slabs in vacuum, at 0 K, with the film strained to the substrate. Indices are on the axes of each space group's standard setting. Each crystal was relaxed beforehand in r²SCAN+rVV10 in VASP. The learned potential PET-MAD ranked its faces and endings, and with D3 chose the arrangement, and but for magnetic metals and some other magnets set the film's thinning and inner displacements and each slab's far face, which DFT holds as they are. r²SCAN+rVV10 in our DFT code (PAW, 480 eV, dipole correction) relaxed up to 6 Å on each side of the interface, and the same atoms of each slab alone, for up to three pairs of endings. The values are those of the pair with the highest work of separation less the cost of its two cuts, which is the potential's less what the bare slabs gain in DFT.", "check_against_measurements": {"summary": "The works were compared with published values for 30 pairs. The 6 pairs of solid elements, whose values rest on estimated surface energies, were 0.27 J/m² off (root mean square), but the 24 of a metal on a carbide, nitride or boride, mostly measured as liquid drops and then raised by 28% (the median by which the solid metals' calculated surface energies exceed their liquids' measured surface tensions), were 1.3 J/m² too high on average, and their differences hardly beat predicting none (1.15 against 1.26 J/m²). The work functions of 41 faces, nearly all of elements, were 0.31 eV off, and 0.11 eV too low on average. Works between other compounds, and the distance, are unchecked. About a fifth of the library was added after this comparison: most of its magnets, ordered alloys and semimetals, every crystal of over 24 atoms, and those with Pr, Nd or a noble gas.", "properties": {"work of separation": {"bar": "missed, with an error in a change of 1.18 J/m², against a bar of 0.45 and 1.44 for predicting no change", "least_change_taken_as_resolved": "1.45 J/m²"}, "contact potential": {"bar": "missed, with an error in a change of 0.41 eV, against a bar of 0.30 and 0.82 for predicting no change", "least_change_taken_as_resolved": "0.45 eV"}}}, "warnings": ["Nothing tests how far the two crystals would react in time, or whether this interface could be grown. Other faces, endings or oxygen contents can give very different values."], "substrate": {"formula": "PaAs2", "space_group": "P4/nmm", "lattice_lengths_A": [3.998, 3.998, 8.139], "face": "(001)", "cells_in_the_ending": 1, "outer_planes_before_relaxing": "As, Pa at 0.7 Å, As₂ at 2.9 Å", "on_the_relaxed_bare_face": "each element's outermost atom lies at a depth of 0.0 Å for As and 0.8 Å for Pa", "bare_work_function_eV": 4.63}, "film": {"formula": "Co", "space_group": "P6_3/mmc", "lattice_lengths_A": [2.466, 2.466, 4.003], "face": "(10-10)", "cells_in_the_ending": 1, "outer_planes_before_relaxing": "Co, Co at 0.7 Å, Co at 2.1 Å, Co at 2.8 Å", "note": "The lattice lengths are the unstrained crystal's, and the bare levels the strained film's.", "bare_work_function_eV": 4.84}, "fit": "5 cells of Co(10-10) on 3 of PaAs₂(001), with [0001] along [100], in 47.9 Å² and 96 atoms; the film is strained by −0.1% and −2.7% in the plane and +1.6% along its normal", "values": {"work_of_separation_J_per_m2": 2.82, "shortest_distance_across_A": 2.3, "contact_potential_eV": 0.21}, "standard_errors": {}, "definitions": {"work_of_separation_J_per_m2": "The energy to part the interface into two relaxed slabs, with the film still strained.", "shortest_distance_across_A": "The shortest distance between an atom of the substrate and one of the film.", "contact_potential_eV": "The film's work function less the substrate's, on the bare faces that join."}, "search": ["the learned potential PET-MAD, with D3's dispersion, relaxed 32 placings, and has a work of separation of 3.71 J/m² for this one", "PaAs₂ ends, before relaxing and in one cell of its face, in As, Pa at 0.7 Å, As₂ at 2.9 Å", "Co ends, before relaxing and in one cell of its face, in Co, Co at 0.7 Å, Co at 2.1 Å, Co at 2.8 Å", "the potential has no spin, and was given Ni in place of Co", "in the search, ferromagnetic Co kept its bulk's structure throughout"], "other_endings": [], "bonding": "shortest distance across 2.30 Å (Co–Pa, the film's atom first); contacts within 1.17 times their covalent radii and 0.7 Å of both atoms' shortest: Co–Pa 10.4 per nm² at 2.30–3.01 Å, Co–As 22.9 per nm² at 2.37–2.84 Å", "structure": {"cell_A": [[3.998, 0.0, 0.0], [0.0, 11.993, 0.0], [0.0, 0.0, 40.32]], "symbols": "As Pa As As Pa As As Pa As As Pa As As Pa As As Pa As As Pa As As Pa As As Pa As As Pa As As Pa As As Pa As Co Co Co Co Co Co Co Co Co Co Co Co Co Co Co Co Co Co Co Co Co Co Co Co Co Co Co Co Co Co Co Co Co Co Co Co Co Co Co Co Co Co Co Co Co Co Co Co Co Co Co Co Co Co Co Co Co Co Co Co", "substrate_atoms": 36, "positions_from_the_learned_potential_A": [[1.99, 0.0, 6.53], [3.99, 2.0, 7.28], [0.0, 11.99, 9.52], [1.99, 1.99, 9.52], [2.0, 0.0, 11.79], [0.0, 2.0, 12.46], [2.0, 0.0, 14.72], [0.0, 2.0, 15.4], [0.01, 11.98, 17.65], [2.0, 1.98, 17.65], [2.01, 0.02, 19.86], [0.02, 1.98, 20.85], [1.99, 4.0, 6.53], [3.99, 6.0, 7.28], [0.0, 3.99, 9.52], [1.99, 5.99, 9.52], [2.0, 4.0, 11.79], [0.0, 6.0, 12.46], [2.0, 4.0, 14.72], [0.0, 6.0, 15.4], [0.02, 3.98, 17.65], [1.99, 5.97, 17.65], [2.02, 3.96, 19.86], [0.01, 5.98, 20.76], [1.99, 8.0, 6.53], [3.99, 10.0, 7.28], [0.0, 7.99, 9.52], [1.99, 9.98, 9.52], [2.0, 8.0, 11.79], [0.0, 9.99, 12.46], [2.0, 8.0, 14.72], [0.0, 9.99, 15.4], [0.01, 7.98, 17.65], [2.0, 9.97, 17.65], [2.0, 7.98, 19.88], [0.0, 9.98, 20.75], [0.03, 1.95, 33.79], [2.03, 0.75, 33.07], [0.03, 3.15, 31.62], [2.03, 1.95, 30.9], [0.03, 1.95, 29.45], [2.03, 0.75, 28.73], [0.03, 3.15, 27.28], [2.03, 1.95, 26.56], [0.03, 1.95, 25.11], [2.03, 0.75, 24.39], [0.03, 3.15, 22.94], [2.03, 1.95, 22.22], [0.03, 4.35, 33.79], [2.03, 3.15, 33.07], [0.03, 5.55, 31.62], [2.03, 4.35, 30.9], [0.03, 4.35, 29.45], [2.03, 3.15, 28.73], [0.03, 5.55, 27.28], [2.03, 4.35, 26.56], [0.03, 4.35, 25.11], [2.03, 3.15, 24.39], [0.03, 5.55, 22.94], [2.03, 4.35, 22.22], [0.03, 6.75, 33.79], [2.03, 5.55, 33.07], [0.03, 7.95, 31.62], [2.03, 6.75, 30.9], [0.03, 6.75, 29.45], [2.03, 5.55, 28.73], [0.03, 7.95, 27.28], [2.03, 6.75, 26.56], [0.03, 6.75, 25.11], [2.03, 5.55, 24.39], [0.03, 7.95, 22.94], [2.03, 6.75, 22.22], [0.03, 9.15, 33.79], [2.03, 7.95, 33.07], [0.03, 10.35, 31.62], [2.03, 9.15, 30.9], [0.03, 9.15, 29.45], [2.03, 7.95, 28.73], [0.03, 10.35, 27.28], [2.03, 9.15, 26.56], [0.03, 9.15, 25.11], [2.03, 7.95, 24.39], [0.03, 10.35, 22.94], [2.03, 9.15, 22.22], [0.03, 11.55, 33.79], [2.03, 10.35, 33.07], [0.03, 0.75, 31.62], [2.03, 11.55, 30.9], [0.03, 11.55, 29.45], [2.03, 10.35, 28.73], [0.03, 0.75, 27.28], [2.03, 11.55, 26.56], [0.03, 11.55, 25.11], [2.03, 10.35, 24.39], [0.03, 0.75, 22.94], [2.03, 11.55, 22.22]], "relaxed_positions_A": [[1.99, 0.0, 6.53], [3.99, 2.0, 7.28], [0.0, 11.99, 9.52], [1.99, 1.99, 9.52], [2.0, 0.0, 11.79], [0.0, 2.0, 12.46], [2.0, 0.0, 14.72], [0.0, 2.0, 15.4], [0.0, 11.99, 17.69], [2.0, 1.99, 17.72], [2.0, -0.07, 20.04], [0.01, 1.97, 20.77], [1.99, 4.0, 6.53], [3.99, 6.0, 7.28], [0.0, 3.99, 9.52], [1.99, 5.99, 9.52], [2.0, 4.0, 11.79], [0.0, 6.0, 12.46], [2.0, 4.0, 14.72], [0.0, 6.0, 15.4], [0.0, 3.98, 17.7], [2.0, 5.86, 17.63], [2.0, 4.03, 20.05], [0.01, 6.14, 20.72], [1.99, 8.0, 6.53], [3.99, 10.0, 7.28], [0.0, 7.99, 9.52], [1.99, 9.98, 9.52], [2.0, 8.0, 11.79], [0.0, 9.99, 12.46], [2.0, 8.0, 14.72], [0.0, 9.99, 15.4], [0.0, 7.99, 17.56], [2.0, 10.1, 17.62], [2.01, 7.98, 19.69], [0.01, 9.81, 20.72], [0.02, 1.95, 33.8], [2.02, 0.75, 33.08], [0.02, 3.15, 31.63], [2.02, 1.95, 30.91], [0.02, 1.95, 29.46], [2.02, 0.75, 28.74], [0.02, 3.15, 27.33], [2.02, 1.95, 26.58], [0.02, 1.95, 25.17], [2.01, 0.76, 24.42], [0.02, 3.16, 23.0], [2.01, 1.95, 22.27], [0.02, 4.35, 33.8], [2.02, 3.15, 33.08], [0.02, 5.55, 31.63], [2.02, 4.35, 30.91], [0.02, 4.35, 29.46], [2.02, 3.15, 28.74], [0.02, 5.55, 27.32], [2.02, 4.35, 26.57], [0.02, 4.35, 25.17], [2.01, 3.14, 24.42], [0.02, 5.54, 23.02], [2.01, 4.35, 22.33], [0.02, 6.75, 33.8], [2.02, 5.55, 33.08], [0.02, 7.94, 31.63], [2.02, 6.75, 30.91], [0.02, 6.75, 29.46], [2.02, 5.55, 28.74], [0.02, 7.94, 27.32], [2.02, 6.75, 26.55], [0.02, 6.77, 25.15], [2.01, 5.56, 24.43], [0.01, 7.95, 22.91], [2.01, 6.7, 22.18], [0.02, 9.14, 33.8], [2.02, 7.94, 33.08], [0.02, 10.34, 31.63], [2.02, 9.14, 30.91], [0.02, 9.14, 29.46], [2.02, 7.94, 28.74], [0.02, 10.34, 27.32], [2.02, 9.13, 26.55], [0.02, 9.13, 25.15], [2.01, 7.95, 24.31], [0.02, 10.36, 23.03], [2.01, 9.21, 22.18], [0.02, 11.54, 33.8], [2.02, 10.34, 33.08], [0.02, 0.75, 31.63], [2.02, 11.54, 30.91], [0.02, 11.54, 29.46], [2.02, 10.34, 28.74], [0.02, 0.75, 27.33], [2.02, 11.54, 26.57], [0.02, 11.54, 25.17], [2.01, 10.33, 24.44], [0.02, 0.75, 23.0], [2.02, 11.55, 22.33]], "largest_force_eV_per_A": 0.046}, "run_times": ["structure search with the learned potential PET-MAD and D3 (96 atoms): 81 s on 16 vCPUs (Intel Xeon).", "r²SCAN+rVV10 relaxation of a slab in our DFT code, 4 runs (36 to 96 atoms): 84 to 13,143 s each on 16 vCPUs (AMD EPYC, Intel Xeon).", "r²SCAN+rVV10 single point of a slab in our DFT code (96 atoms): 3,243 s on 60 vCPUs (Intel Xeon).", "r²SCAN+rVV10 single point of a slab in our DFT code (36 atoms): 153 s on 16 vCPUs (AMD EPYC).", "r²SCAN+rVV10 relaxation of a slab in our DFT code (60 atoms): 100 s on 16 vCPUs (AMD EPYC).", "r²SCAN+rVV10 single point of a slab in our DFT code (60 atoms): 229 s on 16 vCPUs (AMD EPYC)."]}